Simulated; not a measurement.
{"formula": "Bi2Ge3S6", "space_group": "C2/m", "property": "spin–orbit splittings at the band edges", "method": {"name": "r²SCAN with spin–orbit coupling", "program": "dft", "known_error": "In our tests on 11 semiconductors with no atom heavier than tellurium, r²SCAN's split-off energies were typically 5% under the measured ones (in Carrier and Wei, arXiv:cond-mat/0403409), while its gaps are usually too narrow, and its spin splittings have had only one test against measurement (Sakano et al., arXiv:1205.3005)."}, "notes": ["The bands, and so the gap, were made self-consistent with spin–orbit coupling, with no atom moved.", "The crystal has an inversion, which with time reversal keeps every level twofold, so no band's spins are split.", "Coordinates of k are in the reciprocal axes of the conventional cell.", "The remaining notes are on the crystal's structure and ground state.", "The ground state's two gaps alone don't show whether spin–orbit coupling has inverted the bands.", "Without spin–orbit coupling, the gap in r²SCAN of a compound of Pb, Bi or Po can be far wider than the real one, as it is in PbTe and Bi₂Te₃.", "With spin–orbit coupling a gap in r²SCAN is usually too narrow, unless the bands are inverted, so it needn't be nearer the real one than the gap without."], "caution": "Some of these results are doubtful; see the notes after them.", "values": {"r²SCAN_gap_without_the_coupling_eV": 0.56, "r²SCAN_gap_with_the_coupling_eV": 0.13, "valence_top_at": "zone-boundary point k = (1, 0, 0)", "conduction_bottom_at": "zone-boundary point k = (1, 0, 0)", "valence_spin_splitting_meV": 0, "valence_spin_splitting_coefficient_α_eV_Å": 0, "conduction_spin_splitting_meV": 0, "conduction_spin_splitting_coefficient_α_eV_Å": 0}, "structure": {"cell": {"a": 13.635, "b": 3.889, "c": 20.091, "beta": 91.48}, "sites": [["Bi", "4i", 0.1112, 0, 0.3773], ["Bi", "4i", 0.3577, 0, 0.0502], ["Ge", "4i", 0.0734, 0, 0.1273], ["Ge", "4i", 0.2113, 0, 0.7411], ["Ge", "4i", 0.3851, 0, 0.4411], ["S", "2a", 0, 0, 0], ["S", "2c", 0, 0, 0.5], ["S", "4i", 0.1702, 0, 0.2505], ["S", "4i", 0.2244, 0, 0.6186], ["S", "4i", 0.2635, 0, 0.9087], ["S", "4i", 0.4813, 0, 0.343], ["S", "4i", 0.4697, 0, 0.1617]], "relaxed_in": "r²SCAN", "starting_structure": "a guess, made by putting other elements into another crystal's structure, and relaxing or resizing it with learned potentials"}, "ground_state": {"method": "r²SCAN", "program": "dft", "energy_above_hull_meV_per_atom": 99, "magnetic_order": "none"}, "notes_on_the_results": {"notes": ["In so narrow a gap the coupling may have inverted the bands, which this calculation doesn't check.", "Without the coupling, neither edge is a threefold level that lies clear of the other bands, so no split-off energy is given."]}, "run_times": {"this_property": ["r²SCAN+SOC single point with band energies (22 atoms, 40 k-points, with a search for the band edges over many further k-points): 29 s on 16 vCPUs (AMD EPYC)."]}}